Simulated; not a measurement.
{"formula": "CaNi5Ge3", "space_group": "P4/mbm", "property": "electric field gradients and quadrupole couplings", "method": {"name": "r²SCAN", "program": "our DFT code", "known_error": "In our tests on 74 crystals, 83 quadrupole couplings of various elements lay typically 10% from the measured ones, and within 25% four times in five, though small ones can be far off."}, "notes": ["The gradients are for atoms at rest. Vzz is the tensor's principal value of largest size. A coupling is the size of eQVzz/h, for the isotope's tabulated quadrupole moment Q (Stone, IAEA, INDC(NDS)-0833, 2021). A site's number counts its element's sites in the structure's order."], "caution": "Some of these results are doubtful; see the notes after them.", "structure": {"cell": {"a": 8.046, "c": 7.77}, "sites": [["Ca", "4g", 0.2485, 0.7485, 0], ["Ni", "2b", 0, 0, 0.5], ["Ni", "2c", 0, 0.5, 0.5], ["Ni", "16l", 0.0253, 0.2462, 0.3234], ["Ge", "4e", 0, 0, 0.1651], ["Ge", "4f", 0, 0.5, 0.1712], ["Ge", "4h", 0.2261, 0.7261, 0.5]], "relaxed_in": "r²SCAN", "starting_structure": "a calculated one from the Materials Cloud three-dimensional crystals database, as copied in the data set Massive Atomic Diversity"}, "values": {"sites": {"Ca": {"Vzz_1e21_V_per_m2": -1.24, "asymmetry": 0.14, "Vzz_axis": "along c", "isotope": "43Ca", "quadrupole_coupling_size_MHz": 1.22, "highest_NQR_line_MHz": 0.261}, "Ni1": {"Vzz_1e21_V_per_m2": 0.1, "asymmetry": 0.0, "isotope": "61Ni", "quadrupole_coupling_size_MHz": 0.403, "highest_NQR_line_MHz": 0.202}, "Ni2": {"Vzz_1e21_V_per_m2": 1.83, "asymmetry": 0.71, "isotope": "61Ni", "quadrupole_coupling_size_MHz": 7.15, "highest_NQR_line_MHz": 3.87}, "Ni3": {"Vzz_1e21_V_per_m2": -1.77, "asymmetry": 0.64, "isotope": "61Ni", "quadrupole_coupling_size_MHz": 6.93, "highest_NQR_line_MHz": 3.69}, "Ge1": {"Vzz_1e21_V_per_m2": 5.11, "asymmetry": 0.0, "isotope": "73Ge", "quadrupole_coupling_size_MHz": 24.2, "highest_NQR_line_MHz": 4.04}, "Ge2": {"Vzz_1e21_V_per_m2": 5.87, "asymmetry": 0.84, "isotope": "73Ge", "quadrupole_coupling_size_MHz": 27.8, "highest_NQR_line_MHz": 4.36}, "Ge3": {"Vzz_1e21_V_per_m2": 1.16, "asymmetry": 0.18, "isotope": "73Ge", "quadrupole_coupling_size_MHz": 5.51, "highest_NQR_line_MHz": 0.916}}}, "ground_state": {"method": "r²SCAN", "program": "our DFT code", "energy_above_hull_meV_per_atom": 0, "magnetic_order": "none"}, "notes_on_the_results": {"notes": ["The gradient at Ni1, Ni2 and Ni3 is less sure than the known error says. In our repeats of gradients over 0.3 × 10²¹ V/m² that passed our other checks, our DFT code's and VASP's sizes differed by over a quarter at 17 of 48 sites of Ni and 12 of 44 of Ir, against 4% of all others.", "At Ni1, Ni2, Ni3, Ge1, Ge2 and Ge3, a coarser mesh of k-points may change the gradient by up to a quarter, or by 0.04 × 10²¹ V/m² where it is small.", "Where the asymmetry is near 1, Vzz's sign and axis say little."]}, "run_times": {"this_property": ["Our DFT code, r²SCAN single point with electric field gradients, 2 runs (36 atoms): 41 s (108 k-points) and 47 s (200 k-points) on 16 vCPUs (AMD EPYC)."]}}